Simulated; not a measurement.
{"series": "On amorphous Al₂O₃ with 7.2 F per nm², a reagent hands one Cl to one Al atom, and leaves with one of the surface's halogen atoms", "what_changes": "the reagent", "about": "These values are gathered from the members' own records, and the series may have further members that aren't given here. A pair of members is compared in the methods that have both. The methods disagree on it if two put it in opposite orders, each by more than any stated margin, and it's otherwise too close to tell if one is within that margin. Signs are counted likewise. A percentage is null where the mean size is within the margin. Agreement between methods doesn't show that they're right.", "quantities": [{"quantity": "the barrier from the lowest earlier minimum on the surface to the saddle, in eV", "methods_and_checks": ["A model of a step in thermal atomic layer etching. Materials and reagents are varied systematically, so this pair needn't be a known or workable etch. A star marks what is bound to the surface. Each gas is the one written molecule, though some would condense or form dimers, as those of Al and Ga do strongly. Plane-wave PAW DFT on slabs in the DFT code, with no zero-point terms. A learned potential proposed the structures, r²SCAN+rVV10 converged them, and any other method is a single point on those. This sort missed our check against the temperatures at which chlorosilanes begin to exchange Cl for F on fluoride powders, which tests only an order. Over 14 cases, the path's highest point over the free reagent in r²SCAN+rVV10 put 16 of 22 like pairs (73%) in the measured order, where the mark was 75% and chance gives 50%. No other reagent or sort of surface was tested. Si(CH₃)₄, which doesn't react, lay above SiCl₄ on 5 of the 5 fluorides that have both values, where the mark was 5 of 6. No single step's measured barrier was found. RPBE has no dispersion term, so can put a state that dispersion binds, as it does a large adsorbed molecule, far too high. The methods' agreement is therefore also counted without it. A search with twice the effort and another seed led DFT to a highest saddle or a product over 0.1 eV lower in 8 of 28 repeated cases (by up to 1.19 eV), and to another sort of outcome in 3. On bare oxides alone, it found a lower one in 4 of 7. "], "members": [{"member": "AlCl(CH₃)₂", "note": "F* + AlCl(CH₃)₂ → Cl* + AlF(CH₃)₂. Al goes to a terminal F of the same Al atom. The Al–F bond is already made at the path's start, and its forming may have a barrier. The path starts after a move of one of the surface's F, whose barrier is unknown. In r²SCAN+rVV10 this path's own products lie 1.2 eV above the saddle. No path was converged up to one of its minima, so a higher saddle may lie there. It's on the prepared surface, which can rebuild to a lower form. Its own record lists a doubt.", "r²SCAN+rVV10": 0.8, "HSE06-D3(BJ)": 0.85, "rev-vdW-DF2": 0.73, "RPBE": 0.75, "ωB97M-V": 0.78}, {"member": "AlCl₂(CH₃)", "note": "F* + AlCl₂(CH₃) → Cl* + AlFCl(CH₃). Al goes to a terminal F of the same Al atom. The Al–F bond is already made at the path's start, and its forming may have a barrier. The path starts after a move of one of the surface's F, whose barrier is unknown. In r²SCAN+rVV10 this path's own products lie 1.3 eV above the saddle. It's on the prepared surface, which can rebuild to a lower form. Its own record lists a doubt.", "r²SCAN+rVV10": 0.64, "HSE06-D3(BJ)": 0.7, "rev-vdW-DF2": 0.57, "RPBE": 0.66, "ωB97M-V": 0.62}, {"member": "AlCl₃", "note": "F* + AlCl₃ → Cl* + AlFCl₂. Al goes to a terminal F that isn't bonded to that Al atom. In r²SCAN+rVV10 this path's own products lie 1.1 eV above the saddle. It's on the prepared surface, which can rebuild to a lower form. Its own record lists a doubt. It counts from the gas bound at another site.", "r²SCAN+rVV10": 0.87, "HSE06-D3(BJ)": 0.98, "rev-vdW-DF2": 0.84, "RPBE": 0.89, "ωB97M-V": 0.85}, {"member": "BCl₃", "note": "F* + BCl₃ → Cl* + BFCl₂. B goes to a terminal F of the same Al atom. Another pose relaxed to a reacted state, so there may be an easier way. It's on the prepared surface, which can rebuild to a lower form. Its own record lists a doubt.", "r²SCAN+rVV10": 0.22, "HSE06-D3(BJ)": 0.24, "rev-vdW-DF2": 0.24, "RPBE": 0.32, "ωB97M-V": 0.2}, {"member": "CCl₄", "note": "F* + CCl₄ → Cl* + CFCl₃. C goes to a terminal F of the same Al atom. On its way CCl₃ is held as a cation, with a Bader charge of +0.9. No path was converged up to one of its minima, so a higher saddle may lie there. It's on the prepared surface, which can rebuild to a lower form. Its path's highest saddle is another motion's."}, {"member": "GaCl₃", "note": "F* + GaCl₃ → Cl* + GaFCl₂. Ga goes to a terminal F of the same Al atom. The Ga–F bond is already made at the path's start, and its forming may have a barrier. In r²SCAN+rVV10 this path's own products lie 1.1 eV above the saddle. No path was converged up to one of its minima, so a higher saddle may lie there. In r²SCAN+rVV10 another proposed path, which wasn't followed, has a saddle 0.3 eV lower. It's on the prepared surface, which can rebuild to a lower form. Its own record lists a doubt.", "r²SCAN+rVV10": 1.06, "HSE06-D3(BJ)": 1.1, "rev-vdW-DF2": 0.99, "RPBE": 1.0, "ωB97M-V": 1.04}, {"member": "GeCl₄", "note": "F* + GeCl₄ → Cl* + GeFCl₃. Ge goes to a terminal F of the same Al atom. In r²SCAN+rVV10 this path's own products lie 0.4 eV above the saddle. It's on the prepared surface, which can rebuild to a lower form. Its own record lists a doubt.", "r²SCAN+rVV10": 0.55, "HSE06-D3(BJ)": 0.68, "rev-vdW-DF2": 0.59, "RPBE": 0.7, "ωB97M-V": 0.67}, {"member": "HCl", "note": "F* + HCl → Cl* + HF. H goes to a terminal F of the same Al atom. In r²SCAN+rVV10 this path's own products lie 0.1 eV above the saddle. It's on the prepared surface, which can rebuild to a lower form. Its own record lists a doubt. It counts from the gas bound at another site.", "r²SCAN+rVV10": 0.72, "HSE06-D3(BJ)": 0.73, "rev-vdW-DF2": 0.71, "RPBE": 0.64, "ωB97M-V": 0.87}, {"member": "NbCl₅", "note": "F* + NbCl₅ → Cl* + NbFCl₄. Nb goes to a terminal F of the same Al atom. The Nb–F bond is already made at the path's start, and its forming may have a barrier. The path starts after a move of one of the surface's F, whose barrier is unknown. In r²SCAN+rVV10 this path's own products lie 0.8 eV above the saddle. It's on the prepared surface, which can rebuild to a lower form. Its own record lists a doubt.", "r²SCAN+rVV10": 0.68, "HSE06-D3(BJ)": 0.7, "rev-vdW-DF2": 0.62, "RPBE": 0.6, "ωB97M-V": 0.66}, {"member": "SiCl(CH₃)₃", "note": "F* + SiCl(CH₃)₃ → Cl* + SiF(CH₃)₃. Si goes to a terminal F of the same Al atom. It's on the prepared surface, which can rebuild to a lower form. Its own record lists a doubt. It counts from the gas bound at another site.", "r²SCAN+rVV10": 0.95, "HSE06-D3(BJ)": 1.03, "rev-vdW-DF2": 0.98, "RPBE": 1.1, "ωB97M-V": 0.99}, {"member": "SiCl₂(CH₃)₂", "note": "F* + SiCl₂(CH₃)₂ → Cl* + SiFCl(CH₃)₂. Si goes to a terminal F of the same Al atom. It's on the prepared surface, which can rebuild to a lower form. Its own record lists a doubt. It counts from the gas bound at another site.", "r²SCAN+rVV10": 0.77, "HSE06-D3(BJ)": 0.86, "rev-vdW-DF2": 0.8, "RPBE": 0.93, "ωB97M-V": 0.81}, {"member": "SiCl₃(CH₃)", "note": "F* + SiCl₃(CH₃) → Cl* + SiFCl₂(CH₃). Si goes to a terminal F of the same Al atom. It's on the prepared surface, which can rebuild to a lower form. Its own record lists a doubt. It counts from the gas bound at another site.", "r²SCAN+rVV10": 0.68, "HSE06-D3(BJ)": 0.75, "rev-vdW-DF2": 0.68, "RPBE": 0.7, "ωB97M-V": 0.72}, {"member": "SiCl₄", "note": "F* + SiCl₄ → Cl* + SiFCl₃. Si goes to a terminal F of the same Al atom. It's on the prepared surface, which can rebuild to a lower form. Its own record lists a doubt.", "r²SCAN+rVV10": 0.65, "HSE06-D3(BJ)": 0.73, "rev-vdW-DF2": 0.65, "RPBE": 0.67, "ωB97M-V": 0.69}, {"member": "SiHCl(CH₃)₂", "note": "F* + SiHCl(CH₃)₂ → Cl* + SiHF(CH₃)₂. Si goes to a terminal F of the same Al atom. It's on the prepared surface, which can rebuild to a lower form. Its own record lists a doubt. It counts from the gas bound at another site.", "r²SCAN+rVV10": 0.93, "HSE06-D3(BJ)": 0.98, "rev-vdW-DF2": 0.91, "RPBE": 0.85, "ωB97M-V": 0.99}, {"member": "SnCl₄", "note": "F* + SnCl₄ → Cl* + SnFCl₃. Sn goes to a terminal F that isn't bonded to that Al atom. The Sn–F bond is already made at the path's start, and its forming may have a barrier. In r²SCAN+rVV10 this path's own products lie 0.6 eV above the saddle. No path was converged up to one of its minima, so a higher saddle may lie there. In r²SCAN+rVV10 another proposed path, which wasn't followed, has a saddle 0.4 eV lower. It's on the prepared surface, which can rebuild to a lower form. Its own record lists a doubt.", "r²SCAN+rVV10": 0.66, "HSE06-D3(BJ)": 0.81, "rev-vdW-DF2": 0.67, "RPBE": 0.25, "ωB97M-V": 0.81}, {"member": "TiCl₄", "note": "No reliable value was found."}], "agreement": {"margin": 0.03, "all methods but RPBE": {"on_each_member's_sign": {"agree": 14, "disagree": 0}, "on_each_pair's_order": {"agree": 65, "disagree": 4, "too_close_to_tell": 22}}, "all methods": {"on_each_member's_sign": {"agree": 14, "disagree": 0}, "on_each_pair's_order": {"agree": 59, "disagree": 18, "too_close_to_tell": 14}}, "HSE06-D3(BJ) against r²SCAN+rVV10": {"on_each_member's_sign": {"agree": 14, "disagree": 0}, "on_each_pair's_order": {"agree": 72, "disagree": 1, "too_close_to_tell": 18}, "mean_difference": 0.0686, "mean_absolute_difference_as_percent_of_the_mean_size": 9.4, "mean_absolute_difference_in_changes_between_members_as_percent_of_their_mean_size": 21.7}, "rev-vdW-DF2 against r²SCAN+rVV10": {"on_each_member's_sign": {"agree": 14, "disagree": 0}, "on_each_pair's_order": {"agree": 76, "disagree": 0, "too_close_to_tell": 15}, "mean_difference": -0.0143, "mean_absolute_difference_as_percent_of_the_mean_size": 4.5, "mean_absolute_difference_in_changes_between_members_as_percent_of_their_mean_size": 20.8}, "ωB97M-V against r²SCAN+rVV10": {"on_each_member's_sign": {"agree": 14, "disagree": 0}, "on_each_pair's_order": {"agree": 73, "disagree": 3, "too_close_to_tell": 15}, "mean_difference": 0.0371, "mean_absolute_difference_as_percent_of_the_mean_size": 7.5, "mean_absolute_difference_in_changes_between_members_as_percent_of_their_mean_size": 31.2}, "RPBE against r²SCAN+rVV10": {"on_each_member's_sign": {"agree": 14, "disagree": 0}, "on_each_pair's_order": {"agree": 66, "disagree": 11, "too_close_to_tell": 14}, "mean_difference": -0.00857, "mean_absolute_difference_as_percent_of_the_mean_size": 13.8, "mean_absolute_difference_in_changes_between_members_as_percent_of_their_mean_size": 67.8}}}, {"quantity": "the largest rise on the whole way from the reactants to the products, any desorption included, in eV", "methods_and_checks": ["A model of a step in thermal atomic layer etching. Materials and reagents are varied systematically, so this pair needn't be a known or workable etch. A star marks what is bound to the surface. Each gas is the one written molecule, though some would condense or form dimers, as those of Al and Ga do strongly. Plane-wave PAW DFT on slabs in the DFT code, with no zero-point terms. A learned potential proposed the structures, r²SCAN+rVV10 converged them, and any other method is a single point on those. This sort missed our check against the temperatures at which chlorosilanes begin to exchange Cl for F on fluoride powders, which tests only an order. Over 14 cases, the path's highest point over the free reagent in r²SCAN+rVV10 put 16 of 22 like pairs (73%) in the measured order, where the mark was 75% and chance gives 50%. No other reagent or sort of surface was tested. Si(CH₃)₄, which doesn't react, lay above SiCl₄ on 5 of the 5 fluorides that have both values, where the mark was 5 of 6. No single step's measured barrier was found. RPBE has no dispersion term, so can put a state that dispersion binds, as it does a large adsorbed molecule, far too high. The methods' agreement is therefore also counted without it. A search with twice the effort and another seed led DFT to a highest saddle or a product over 0.1 eV lower in 8 of 28 repeated cases (by up to 1.19 eV), and to another sort of outcome in 3. On bare oxides alone, it found a lower one in 4 of 7. "]}, {"quantity": "the saddle's energy from the gas, in eV", "methods_and_checks": ["A model of a step in thermal atomic layer etching. Materials and reagents are varied systematically, so this pair needn't be a known or workable etch. A star marks what is bound to the surface. Each gas is the one written molecule, though some would condense or form dimers, as those of Al and Ga do strongly. Plane-wave PAW DFT on slabs in the DFT code, with no zero-point terms. A learned potential proposed the structures, r²SCAN+rVV10 converged them, and any other method is a single point on those. This sort missed our check against the temperatures at which chlorosilanes begin to exchange Cl for F on fluoride powders, which tests only an order. Over 14 cases, the path's highest point over the free reagent in r²SCAN+rVV10 put 16 of 22 like pairs (73%) in the measured order, where the mark was 75% and chance gives 50%. No other reagent or sort of surface was tested. Si(CH₃)₄, which doesn't react, lay above SiCl₄ on 5 of the 5 fluorides that have both values, where the mark was 5 of 6. No single step's measured barrier was found. RPBE has no dispersion term, so can put a state that dispersion binds, as it does a large adsorbed molecule, far too high. The methods' agreement is therefore also counted without it. A search with twice the effort and another seed led DFT to a highest saddle or a product over 0.1 eV lower in 8 of 28 repeated cases (by up to 1.19 eV), and to another sort of outcome in 3. On bare oxides alone, it found a lower one in 4 of 7. "]}, {"quantity": "the adsorption energy, in eV", "methods_and_checks": ["A model of a step in thermal atomic layer etching. Materials and reagents are varied systematically, so this pair needn't be a known or workable etch. A star marks what is bound to the surface. Each gas is the one written molecule, though some would condense or form dimers, as those of Al and Ga do strongly. Plane-wave PAW DFT on slabs in the DFT code, with no zero-point terms. A learned potential proposed the structures, r²SCAN+rVV10 converged them, and any other method is a single point on those. This sort missed our check against the temperatures at which chlorosilanes begin to exchange Cl for F on fluoride powders, which tests only an order. Over 14 cases, the path's highest point over the free reagent in r²SCAN+rVV10 put 16 of 22 like pairs (73%) in the measured order, where the mark was 75% and chance gives 50%. No other reagent or sort of surface was tested. Si(CH₃)₄, which doesn't react, lay above SiCl₄ on 5 of the 5 fluorides that have both values, where the mark was 5 of 6. No single step's measured barrier was found. RPBE has no dispersion term, so can put a state that dispersion binds, as it does a large adsorbed molecule, far too high. The methods' agreement is therefore also counted without it. A search with twice the effort and another seed led DFT to a highest saddle or a product over 0.1 eV lower in 8 of 28 repeated cases (by up to 1.19 eV), and to another sort of outcome in 3. On bare oxides alone, it found a lower one in 4 of 7. "], "members": [{"member": "AlCl(CH₃)₂", "note": "F* + AlCl(CH₃)₂ → Cl* + AlF(CH₃)₂. The gas is bound as an adduct, by its Al to the surface's F. It's on the prepared surface, which can rebuild to a lower form. Its own record lists a doubt.", "r²SCAN+rVV10": -1.98, "HSE06-D3(BJ)": -2.03, "rev-vdW-DF2": -1.71, "RPBE": -0.91, "ωB97M-V": -1.95}, {"member": "AlCl₂(CH₃)", "note": "F* + AlCl₂(CH₃) → Cl* + AlFCl(CH₃). The gas is bound as an adduct, by its Al to the surface's F. It's on the prepared surface, which can rebuild to a lower form. Its own record lists a doubt.", "r²SCAN+rVV10": -1.95, "HSE06-D3(BJ)": -2.0, "rev-vdW-DF2": -1.66, "RPBE": -0.87, "ωB97M-V": -1.92}, {"member": "AlCl₃", "note": "F* + AlCl₃ → Cl* + AlFCl₂. The gas is bound as an adduct, by its Al to the surface's F. It's on the prepared surface, which can rebuild to a lower form. Its own record lists a doubt.", "r²SCAN+rVV10": -2.01, "HSE06-D3(BJ)": -2.06, "rev-vdW-DF2": -1.7, "RPBE": -0.92, "ωB97M-V": -1.97}, {"member": "BCl₃", "note": "F* + BCl₃ → Cl* + BFCl₂. The gas is bound as an adduct, by its B to the surface's F. It's on the prepared surface, which can rebuild to a lower form. Its own record lists a doubt.", "r²SCAN+rVV10": -0.57, "HSE06-D3(BJ)": -0.59, "rev-vdW-DF2": -0.4, "RPBE": 0.24, "ωB97M-V": -0.55}, {"member": "CCl₄", "note": "F* + CCl₄ → Cl* + CFCl₃. It's on the prepared surface, which can rebuild to a lower form. Its own record lists a doubt.", "r²SCAN+rVV10": -0.6, "HSE06-D3(BJ)": -0.66, "rev-vdW-DF2": -0.5, "RPBE": 0.18}, {"member": "GaCl₃", "note": "F* + GaCl₃ → Cl* + GaFCl₂. The gas is bound as an adduct, by its Ga to the surface's F. It's on the prepared surface, which can rebuild to a lower form. Its own record lists a doubt.", "r²SCAN+rVV10": -1.55, "HSE06-D3(BJ)": -1.59, "rev-vdW-DF2": -1.22, "RPBE": -0.4, "ωB97M-V": -1.52}, {"member": "GeCl₄", "note": "F* + GeCl₄ → Cl* + GeFCl₃. It's on the prepared surface, which can rebuild to a lower form. Its own record lists a doubt.", "r²SCAN+rVV10": -0.6, "HSE06-D3(BJ)": -0.72, "rev-vdW-DF2": -0.5, "RPBE": 0.21, "ωB97M-V": -0.63}, {"member": "HCl", "note": "F* + HCl → Cl* + HF. It's on the prepared surface, which can rebuild to a lower form. Its own record lists a doubt.", "r²SCAN+rVV10": -0.6, "HSE06-D3(BJ)": -0.59, "rev-vdW-DF2": -0.53, "RPBE": -0.2, "ωB97M-V": -0.58}, {"member": "NbCl₅", "note": "F* + NbCl₅ → Cl* + NbFCl₄. The gas is bound as an adduct, by its Nb to the surface's F. It's on the prepared surface, which can rebuild to a lower form. Its own record lists a doubt.", "r²SCAN+rVV10": -1.46, "HSE06-D3(BJ)": -1.54, "rev-vdW-DF2": -1.15, "RPBE": -0.05, "ωB97M-V": -1.5}, {"member": "SiCl(CH₃)₃", "note": "F* + SiCl(CH₃)₃ → Cl* + SiF(CH₃)₃. It's on the prepared surface, which can rebuild to a lower form. Its own record lists a doubt.", "r²SCAN+rVV10": -0.84, "HSE06-D3(BJ)": -0.93, "rev-vdW-DF2": -0.78, "RPBE": -0.18, "ωB97M-V": -0.87}, {"member": "SiCl₂(CH₃)₂", "note": "F* + SiCl₂(CH₃)₂ → Cl* + SiFCl(CH₃)₂. It's on the prepared surface, which can rebuild to a lower form. Its own record lists a doubt.", "r²SCAN+rVV10": -0.76, "HSE06-D3(BJ)": -0.87, "rev-vdW-DF2": -0.7, "RPBE": -0.08, "ωB97M-V": -0.78}, {"member": "SiCl₃(CH₃)", "note": "F* + SiCl₃(CH₃) → Cl* + SiFCl₂(CH₃). It's on the prepared surface, which can rebuild to a lower form. Its own record lists a doubt.", "r²SCAN+rVV10": -0.7, "HSE06-D3(BJ)": -0.81, "rev-vdW-DF2": -0.6, "RPBE": 0.11, "ωB97M-V": -0.73}, {"member": "SiCl₄", "note": "F* + SiCl₄ → Cl* + SiFCl₃. It's on the prepared surface, which can rebuild to a lower form. Its own record lists a doubt.", "r²SCAN+rVV10": -0.53, "HSE06-D3(BJ)": -0.66, "rev-vdW-DF2": -0.45, "RPBE": 0.21, "ωB97M-V": -0.57}, {"member": "SiHCl(CH₃)₂", "note": "F* + SiHCl(CH₃)₂ → Cl* + SiHF(CH₃)₂. It's on the prepared surface, which can rebuild to a lower form. Its own record lists a doubt.", "r²SCAN+rVV10": -0.88, "HSE06-D3(BJ)": -0.96, "rev-vdW-DF2": -0.78, "RPBE": -0.05, "ωB97M-V": -0.92}, {"member": "SnCl₄", "note": "F* + SnCl₄ → Cl* + SnFCl₃. The gas is bound as an adduct, by its Sn to the surface's F. It's on the prepared surface, which can rebuild to a lower form. Its own record lists a doubt.", "r²SCAN+rVV10": -0.74, "HSE06-D3(BJ)": -0.78, "rev-vdW-DF2": -0.49, "RPBE": 0.72, "ωB97M-V": -0.78}, {"member": "TiCl₄", "note": "F* + TiCl₄ → Cl* + TiFCl₃. The gas is bound as an adduct, by its Ti to the surface's F. It's on the prepared surface, which can rebuild to a lower form. Its own record lists a doubt.", "r²SCAN+rVV10": -1.02, "HSE06-D3(BJ)": -0.9, "rev-vdW-DF2": -0.7, "RPBE": 0.48, "ωB97M-V": -1.02}], "agreement": {"margin": 0.03, "all methods but RPBE": {"on_each_member's_sign": {"agree": 16, "disagree": 0}, "on_each_pair's_order": {"agree": 99, "disagree": 6, "too_close_to_tell": 15}}, "all methods": {"on_each_member's_sign": {"agree": 9, "disagree": 7}, "on_each_pair's_order": {"agree": 81, "disagree": 25, "too_close_to_tell": 14}}, "HSE06-D3(BJ) against r²SCAN+rVV10": {"on_each_member's_sign": {"agree": 16, "disagree": 0}, "on_each_pair's_order": {"agree": 103, "disagree": 3, "too_close_to_tell": 14}, "mean_difference": -0.0563, "mean_absolute_difference_as_percent_of_the_mean_size": 6.9, "mean_absolute_difference_in_changes_between_members_as_percent_of_their_mean_size": 10.6}, "rev-vdW-DF2 against r²SCAN+rVV10": {"on_each_member's_sign": {"agree": 16, "disagree": 0}, "on_each_pair's_order": {"agree": 102, "disagree": 5, "too_close_to_tell": 13}, "mean_difference": 0.182, "mean_absolute_difference_as_percent_of_the_mean_size": 17.4, "mean_absolute_difference_in_changes_between_members_as_percent_of_their_mean_size": 20.6}, "ωB97M-V against r²SCAN+rVV10": {"on_each_member's_sign": {"agree": 15, "disagree": 0}, "on_each_pair's_order": {"agree": 96, "disagree": 0, "too_close_to_tell": 9}, "mean_difference": -0.00667, "mean_absolute_difference_as_percent_of_the_mean_size": 2.7, "mean_absolute_difference_in_changes_between_members_as_percent_of_their_mean_size": 5.8}, "RPBE against r²SCAN+rVV10": {"on_each_member's_sign": {"agree": 9, "disagree": 7}, "on_each_pair's_order": {"agree": 83, "disagree": 21, "too_close_to_tell": 16}, "mean_difference": 0.955, "mean_absolute_difference_as_percent_of_the_mean_size": 91.0, "mean_absolute_difference_in_changes_between_members_as_percent_of_their_mean_size": 59.6}}}, {"quantity": "the reaction energy, in eV", "methods_and_checks": ["A model of a step in thermal atomic layer etching. Materials and reagents are varied systematically, so this pair needn't be a known or workable etch. A star marks what is bound to the surface. Each gas is the one written molecule, though some would condense or form dimers, as those of Al and Ga do strongly. Plane-wave PAW DFT on slabs in the DFT code, with no zero-point terms. A learned potential proposed the structures, r²SCAN+rVV10 converged them, and any other method is a single point on those. This sort missed our check against the temperatures at which chlorosilanes begin to exchange Cl for F on fluoride powders, which tests only an order. Over 14 cases, the path's highest point over the free reagent in r²SCAN+rVV10 put 16 of 22 like pairs (73%) in the measured order, where the mark was 75% and chance gives 50%. No other reagent or sort of surface was tested. Si(CH₃)₄, which doesn't react, lay above SiCl₄ on 5 of the 5 fluorides that have both values, where the mark was 5 of 6. No single step's measured barrier was found. RPBE has no dispersion term, so can put a state that dispersion binds, as it does a large adsorbed molecule, far too high. The methods' agreement is therefore also counted without it. A search with twice the effort and another seed led DFT to a highest saddle or a product over 0.1 eV lower in 8 of 28 repeated cases (by up to 1.19 eV), and to another sort of outcome in 3. On bare oxides alone, it found a lower one in 4 of 7. "], "members": [{"member": "AlCl(CH₃)₂", "note": "F* + AlCl(CH₃)₂ → Cl* + AlF(CH₃)₂. It's on the prepared surface, which can rebuild to a lower form. Its own record lists a doubt.", "r²SCAN+rVV10": 0.02, "HSE06-D3(BJ)": -0.02, "rev-vdW-DF2": 0.0, "RPBE": 0.08, "ωB97M-V": -0.01}, {"member": "AlCl₂(CH₃)", "note": "F* + AlCl₂(CH₃) → Cl* + AlFCl(CH₃). It's on the prepared surface, which can rebuild to a lower form. Its own record lists a doubt.", "r²SCAN+rVV10": -0.01, "HSE06-D3(BJ)": -0.04, "rev-vdW-DF2": -0.02, "RPBE": 0.06, "ωB97M-V": -0.03}, {"member": "AlCl₃", "note": "F* + AlCl₃ → Cl* + AlFCl₂. It's on the prepared surface, which can rebuild to a lower form. Its own record lists a doubt.", "r²SCAN+rVV10": 0.0, "HSE06-D3(BJ)": -0.03, "rev-vdW-DF2": 0.0, "RPBE": 0.07, "ωB97M-V": -0.02}, {"member": "BCl₃", "note": "F* + BCl₃ → Cl* + BFCl₂. It's on the prepared surface, which can rebuild to a lower form. Its own record lists a doubt.", "r²SCAN+rVV10": -0.37, "HSE06-D3(BJ)": -0.42, "rev-vdW-DF2": -0.31, "RPBE": -0.25, "ωB97M-V": -0.41}, {"member": "CCl₄", "note": "F* + CCl₄ → Cl* + CFCl₃. It's on the prepared surface, which can rebuild to a lower form. Its own record lists a doubt.", "r²SCAN+rVV10": -0.03, "HSE06-D3(BJ)": -0.06, "rev-vdW-DF2": 0.08, "RPBE": 0.07}, {"member": "GaCl₃", "note": "F* + GaCl₃ → Cl* + GaFCl₂. It's on the prepared surface, which can rebuild to a lower form. Its own record lists a doubt.", "r²SCAN+rVV10": 0.58, "HSE06-D3(BJ)": 0.55, "rev-vdW-DF2": 0.58, "RPBE": 0.62, "ωB97M-V": 0.57}, {"member": "GeCl₄", "note": "F* + GeCl₄ → Cl* + GeFCl₃. It's on the prepared surface, which can rebuild to a lower form. Its own record lists a doubt.", "r²SCAN+rVV10": 0.31, "HSE06-D3(BJ)": 0.3, "rev-vdW-DF2": 0.36, "RPBE": 0.38, "ωB97M-V": 0.3}, {"member": "HCl", "note": "F* + HCl → Cl* + HF. It's on the prepared surface, which can rebuild to a lower form. Its own record lists a doubt.", "r²SCAN+rVV10": 0.24, "HSE06-D3(BJ)": 0.12, "rev-vdW-DF2": 0.24, "RPBE": 0.29, "ωB97M-V": 0.21}, {"member": "NbCl₅", "note": "F* + NbCl₅ → Cl* + NbFCl₄. It's on the prepared surface, which can rebuild to a lower form. Its own record lists a doubt.", "r²SCAN+rVV10": -0.01, "HSE06-D3(BJ)": -0.01, "rev-vdW-DF2": 0.03, "RPBE": 0.03, "ωB97M-V": -0.08}, {"member": "SiCl(CH₃)₃", "note": "F* + SiCl(CH₃)₃ → Cl* + SiF(CH₃)₃. It's on the prepared surface, which can rebuild to a lower form. Its own record lists a doubt.", "r²SCAN+rVV10": -0.16, "HSE06-D3(BJ)": -0.18, "rev-vdW-DF2": -0.12, "RPBE": -0.05, "ωB97M-V": -0.17}, {"member": "SiCl₂(CH₃)₂", "note": "F* + SiCl₂(CH₃)₂ → Cl* + SiFCl(CH₃)₂. It's on the prepared surface, which can rebuild to a lower form. Its own record lists a doubt.", "r²SCAN+rVV10": -0.24, "HSE06-D3(BJ)": -0.25, "rev-vdW-DF2": -0.18, "RPBE": -0.12, "ωB97M-V": -0.25}, {"member": "SiCl₃(CH₃)", "note": "F* + SiCl₃(CH₃) → Cl* + SiFCl₂(CH₃). It's on the prepared surface, which can rebuild to a lower form. Its own record lists a doubt.", "r²SCAN+rVV10": -0.29, "HSE06-D3(BJ)": -0.29, "rev-vdW-DF2": -0.22, "RPBE": -0.16, "ωB97M-V": -0.3}, {"member": "SiCl₄", "note": "F* + SiCl₄ → Cl* + SiFCl₃. It's on the prepared surface, which can rebuild to a lower form. Its own record lists a doubt.", "r²SCAN+rVV10": -0.31, "HSE06-D3(BJ)": -0.31, "rev-vdW-DF2": -0.24, "RPBE": -0.17, "ωB97M-V": -0.32}, {"member": "SiHCl(CH₃)₂", "note": "F* + SiHCl(CH₃)₂ → Cl* + SiHF(CH₃)₂. It's on the prepared surface, which can rebuild to a lower form. Its own record lists a doubt.", "r²SCAN+rVV10": -0.16, "HSE06-D3(BJ)": -0.17, "rev-vdW-DF2": -0.12, "RPBE": -0.04, "ωB97M-V": -0.17}, {"member": "SnCl₄", "note": "F* + SnCl₄ → Cl* + SnFCl₃. It's on the prepared surface, which can rebuild to a lower form. Its own record lists a doubt.", "r²SCAN+rVV10": 0.56, "HSE06-D3(BJ)": 0.56, "rev-vdW-DF2": 0.58, "RPBE": 0.59, "ωB97M-V": 0.56}, {"member": "TiCl₄", "note": "F* + TiCl₄ → Cl* + TiFCl₃. It's on the prepared surface, which can rebuild to a lower form. Its own record lists a doubt.", "r²SCAN+rVV10": 0.02, "HSE06-D3(BJ)": -0.02, "rev-vdW-DF2": 0.04, "RPBE": 0.04, "ωB97M-V": -0.03}], "agreement": {"margin": 0.03, "all methods but RPBE": {"on_each_member's_sign": {"agree": 10, "disagree": 1, "too_close_to_tell": 5}, "on_each_pair's_order": {"agree": 102, "disagree": 4, "too_close_to_tell": 14}}, "all methods": {"on_each_member's_sign": {"agree": 10, "disagree": 2, "too_close_to_tell": 4}, "on_each_pair's_order": {"agree": 102, "disagree": 5, "too_close_to_tell": 13}}, "HSE06-D3(BJ) against r²SCAN+rVV10": {"on_each_member's_sign": {"agree": 10, "disagree": 0, "too_close_to_tell": 6}, "on_each_pair's_order": {"agree": 104, "disagree": 0, "too_close_to_tell": 16}, "mean_difference": -0.0262, "mean_absolute_difference_as_percent_of_the_mean_size": 12.7, "mean_absolute_difference_in_changes_between_members_as_percent_of_their_mean_size": 9.2}, "rev-vdW-DF2 against r²SCAN+rVV10": {"on_each_member's_sign": {"agree": 10, "disagree": 0, "too_close_to_tell": 6}, "on_each_pair's_order": {"agree": 102, "disagree": 2, "too_close_to_tell": 16}, "mean_difference": 0.0344, "mean_absolute_difference_as_percent_of_the_mean_size": 18.4, "mean_absolute_difference_in_changes_between_members_as_percent_of_their_mean_size": 12.7}, "ωB97M-V against r²SCAN+rVV10": {"on_each_member's_sign": {"agree": 10, "disagree": 0, "too_close_to_tell": 5}, "on_each_pair's_order": {"agree": 92, "disagree": 0, "too_close_to_tell": 13}, "mean_difference": -0.022, "mean_absolute_difference_as_percent_of_the_mean_size": 10.1, "mean_absolute_difference_in_changes_between_members_as_percent_of_their_mean_size": 5.9}, "RPBE against r²SCAN+rVV10": {"on_each_member's_sign": {"agree": 10, "disagree": 0, "too_close_to_tell": 6}, "on_each_pair's_order": {"agree": 102, "disagree": 0, "too_close_to_tell": 18}, "mean_difference": 0.0806, "mean_absolute_difference_as_percent_of_the_mean_size": 39.0, "mean_absolute_difference_in_changes_between_members_as_percent_of_their_mean_size": 14.3}}}]}